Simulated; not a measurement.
{"formula": "Rb2Ce2VSe6", "space_group": "C2/m", "property": "band gap", "method": {"name": "HSE06, without phonons or spin–orbit coupling", "program": "dft", "known_error": "In our tests on 44 magnetic insulators of 3d metals, HSE06 missed the measured gap, mostly an edge of absorption, by 0.7 eV on average, and was usually too wide."}, "notes": ["The least direct gap is taken within one spin.", "HSE06's band edges were sought on its k-mesh, at points where the ground state's bands lie at or near their edges, and where its own levels pointed to a narrower gap. So a place that symmetry doesn't fix is usually taken from those bands, and is only rough.", "HSE06 can open a false gap in a magnetic chalcogenide, pnictide or intermetallic compound of V, Cr, Fe, Co or Ni that is really a metal, or make a real gap far too wide: in one of our tests three times the measured one.", "Coordinates of k are in the reciprocal axes of the conventional cell.", "The remaining notes are on the crystal's structure and ground state.", "r²SCAN leaves the 4f electron of trivalent Ce at the Fermi level, which can make an insulator a metal. A partly filled 4f shell has several states in r²SCAN, and a calculation can end in one that is up to 0.1 eV per atom above the lowest.", "r²SCAN+rVV10 can choose the wrong magnetic order, or give one to a crystal that really has none."], "caution": "The crystal's structure or ground state is in some doubt; see the notes after the results.", "values": {"band_gap_eV": 0.14, "gap_type": "indirect", "valence_top_at": "near k = (0.67, 0, −0.33)", "conduction_bottom_at": "zone-boundary point k = (0, 1, 0)", "least_direct_gap_eV": 0.25, "least_direct_gap_at": "zone-boundary point k = (0, 1, 0.5)"}, "structure": {"cell": {"a": 7.057, "b": 12.056, "c": 8.444, "beta": 106.65}, "sites": [["Rb", "4g", 0, 0.1718, 0], ["Ce", "4h", 0, 0.3329, 0.5], ["V", "2c", 0, 0, 0.5], ["Se", "4i", 0.2457, 0, 0.3101], ["Se", "8j", 0.2237, 0.1556, 0.6916]], "relaxed_in": "r²SCAN+rVV10", "starting_structure": "a calculated one from the Alexandria database"}, "ground_state": {"method": "r²SCAN+rVV10", "program": "dft", "energy_above_hull_meV_per_atom": 89, "band_gap_eV": 0.33, "magnetic_order": "ferromagnetic", "kind_of_order_is_decided_in_this_method": false}, "notes_on_the_results": {"notes": ["Both edges belong to the majority spin.", "The remaining notes are on the crystal's structure and ground state.", "The magnetic order is undecided, since the lowest states are too close to rank with confidence."]}, "run_times": {"this_property": ["HSE06 single point with band energies, 2 runs (11 atoms, 3×3×3 k-mesh, bands at 7 k-points, spin-polarised): 6.3 to 39 min each on 16 vCPUs.", "PBEsol+U single point, 7 runs (11 atoms, 8 k-points, spin-polarised): 12 s to 2.0 min each on 4 vCPUs (Intel Xeon), summing to 4.5 min.", "PBEsol+U search for the lowest filling of the orbitals (11 atoms, 8 k-points, spin-polarised, light settings): 4.0 min on 4 vCPUs (Intel Xeon).", "Together these used 13 vCPU-hours."]}}